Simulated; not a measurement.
{"formula": "C18H22I2N2O7", "space_group": "C2", "property": "refractive index and optical absorption", "method": {"name": "r²SCAN+rVV10 by independent particles, moved to HSE06's gap, without excitons, local fields, phonons or spin–orbit coupling", "program": "dft", "known_error": "In our tests on three crystals of molecules or rare-gas atoms the refractive index was 6 to 9% too high, partly because their relaxed cells are denser than the measured ones."}, "notes": ["Local fields, which are strong in a molecule or a molecular ion, would lower the index most along its bonds, and can halve the birefringence, though they hardly changed a carbonate's. If p, d or f levels of I form a band edge, spin–orbit coupling mixes them, which can brighten a weak or forbidden transition, though not one that parity forbids.", "The onsets rest on HSE06's gap, which is too narrow in such crystals, and leave out excitons, which lower a real edge and so take back much of that error, or reverse it. In our two tests, that gap lay 0.3 and 0.4 eV above the measured edge of absorption.", "Coordinates of k are in the reciprocal axes of the conventional cell.", "The remaining notes are on the crystal's structure and ground state.", "In a crystal of molecules, the gap in r²SCAN+rVV10 was typically 35 to 45% narrower than by G₀W₀ in our tests."], "values": {"refractive_index_at_long_wavelengths": 1.76, "electronic_permittivity": 3.09, "refractive_index_at_589_nm": 1.8, "refractive_index_at_589_nm_by_polarisation": {"at 22° from a": 1.73, "along b": 1.81, "at 23° from c": 1.85}, "birefringence_at_long_wavelengths": 0.106, "birefringence_at_589_nm": 0.12, "abbe_number": 26, "onset_of_direct_absorption_at_1_per_μm_eV": 4.75, "onset_above_band_gap_eV": 0.08, "onset_of_direct_absorption_at_10_per_μm_eV": 4.76, "direct_absorption_at_589_nm_per_μm": 0, "efficiency_of_an_ideal_solar_cell_0.5_μm_thick_by_direct_absorption_percent": 0.0}, "structure": {"cell": {"a": 18.594, "b": 5.871, "c": 9.484, "beta": 91.02}, "sites": [["C", "4c", 0.0733, 0, 0.237], ["C", "4c", 0.094, 0.2197, 0.4616], ["C", "4c", 0.1115, 0.0339, 0.3768], ["C", "4c", 0.1197, 0.0461, 0.1076], ["C", "4c", 0.1254, 0.2455, 0.5946], ["C", "4c", 0.1562, 0.2779, 0.1196], ["C", "4c", 0.1628, 0.8792, 0.4278], ["C", "4c", 0.1778, 0.093, 0.6437], ["C", "4c", 0.197, 0.911, 0.5574], ["H", "4c", 0.0272, 0.1146, 0.2292], ["H", "4c", 0.0348, 0.5656, 0.0449], ["H", "4c", 0.0524, 0.8265, 0.2287], ["H", "4c", 0.0541, 0.3411, 0.4242], ["H", "4c", 0.0856, 0.0406, 0.0126], ["H", "4c", 0.1537, 0.7019, 0.1046], ["H", "4c", 0.1748, 0.7262, 0.3684], ["H", "4c", 0.2017, 0.8737, -0.0011], ["H", "4c", 0.2155, 0.8861, 0.1682], ["H", "4c", 0.2365, 0.7889, 0.5958], ["H", "4c", 0.2373, -0.0124, 0.8015], ["O", "2a", 0, 0.6677, 0], ["O", "4c", 0.1163, 0.4489, 0.1272], ["O", "4c", 0.2071, 0.1229, 0.7737], ["O", "4c", 0.224, 0.2782, 0.127], ["N", "4c", 0.1756, 0.8669, 0.0933], ["I", "4c", 0.0873, 0.4924, 0.7349]], "relaxed_in": "r²SCAN+rVV10", "starting_structure": "a measured one from the Crystallography Open Database"}, "ground_state": {"method": "r²SCAN+rVV10", "program": "dft", "energy_above_hull_meV_per_atom": 198, "magnetic_order": "none"}, "notes_on_the_results": {"notes": ["Every transition is moved up by 0.82 eV, which makes the least direct gap 4.75 eV, as in HSE06. The band gap in HSE06 is 4.68 eV, and without phonons nothing is absorbed between the two.", "The transition across r²SCAN+rVV10's least direct gap, at a point near k = (0.83, 0.33, 0.44), is weak: its Kane energy 2|p|²/m is 0.35 eV, as a mean over polarisations. The first transition at that point whose mean Kane energy is 1 eV or more lies 0.19 eV higher. But absorption is strong just above that gap, so the transition across the least direct gap doesn't describe the edge.", "Up to 12 eV, the mean ε₂, smoothed by 0.1 eV, has peaks of 3.3 at 4.9 eV, 2.8 at 5.7 eV, 2.8 at 7.7 eV and 2.5 at 10.1 eV."]}, "run_times": {"this_property": ["HSE06 single point with band energies (51 atoms, 12 k-points, bands at 5 k-points): 30 s on 16 vCPUs (AMD EPYC).", "r²SCAN+rVV10 single point with independent-particle optics (51 atoms, 36 k-points, 215 bands, k·p interpolation between the k-points): 27 s on 16 vCPUs (AMD EPYC).", "r²SCAN+rVV10 single point with independent-particle optics (51 atoms, 36 k-points, 1 k-point for the optics, 78 empty bands): 28 s on 16 vCPUs (AMD EPYC).", "Together these used 23 vCPU-minutes."]}}